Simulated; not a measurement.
{"formula": "RbCoPuCl6", "space_group": "P312", "property": "electric field gradients and quadrupole couplings", "method": {"name": "r²SCAN+U (U = 2.3 eV on Co and 1 eV on Pu)", "program": "dft", "known_error": "In our tests on 74 crystals, none a known magnet or with a U, 83 quadrupole couplings lay typically 10% from the measured ones, but small ones can be far off, and in four salts with nearly degenerate d orbitals Fe's Mössbauer splittings were mostly 1.6 to 3 times too large."}, "notes": ["The gradients are for atoms at rest. Vzz is the tensor's principal value of largest size. A coupling is the size of eQVzz/h, for the isotope's tabulated quadrupole moment Q (Stone, IAEA, INDC(NDS)-0833, 2021).", "Spin–orbit coupling is left out, which can move the gradients at and beside Pu. In our tests it moved some heavy elements' by next to nothing, and Bi's in Bi₂Se₃ by over half.", "The remaining notes are on the crystal's structure and ground state.", "In our tests on five chlorides and bromides, the gap in r²SCAN with a U was up to 1.5 eV too narrow.", "With spin–orbit coupling a gap in r²SCAN+U is usually too narrow, so it needn't be nearer the real one than the gap without.", "r²SCAN+U can choose the wrong magnetic order, or give one to a crystal that really has none."], "caution": "The crystal's structure or ground state is in some doubt; see the notes after the results.", "structure": {"cell": {"a": 6.796, "c": 7.236}, "sites": [["Rb", "1a", 0, 0, 0], ["Co", "1d", "1/3", "2/3", 0.5], ["Pu", "1f", "2/3", "1/3", 0.5], ["Cl", "6l", 0.029, 0.3775, 0.6986]], "relaxed_in": "r²SCAN+U (U = 2.3 eV on Co and 1 eV on Pu)", "starting_structure": "a calculated one from the Alexandria database"}, "values": {"sites": {"Rb": {"Vzz_1e21_V_per_m2": -2.49, "asymmetry": 0.08, "isotope": "87Rb", "quadrupole_coupling_size_MHz": 8.04, "highest_NQR_line_MHz": 4.02}, "Co": {"Vzz_1e21_V_per_m2": 7.97, "asymmetry": 0.04, "isotope": "59Co", "quadrupole_coupling_size_MHz": 80.9, "highest_NQR_line_MHz": 17.3}, "Pu": {"Vzz_1e21_V_per_m2": null}, "Cl": {"Vzz_1e21_V_per_m2": -6.03, "asymmetry": 0.79, "isotope": "35Cl", "quadrupole_coupling_size_MHz": 11.9, "highest_NQR_line_MHz": 6.54}}}, "ground_state": {"method": "r²SCAN+U", "program": "dft", "energy_above_hull_meV_per_atom": 41, "magnetic_order": "ferrimagnetic", "kind_of_order_is_decided_in_this_method": false}, "notes_on_the_results": {"notes": ["In 10²¹ V/m², Vzz comes out as +17.4 (asymmetry 0.25) at Pu. That isn't given as a value, since the f shell may be partly filled, and this calculation can't be relied on for which of its orbitals are filled.", "By Löwdin's projections, Cl's p orbital along the axis of Vzz holds 1.90 electrons, and the two across it 1.82 each on average. These counts move charge from anions to cations, so they compare only between sites with like neighbours, and to about 0.03 electron. In our tests an imbalance of under 0.2 electron followed the gradient poorly.", "The gradients are those of the magnetic state, whose order, uneven filling of the orbitals or slight distortion can give a site a gradient or an asymmetry that the structure's symmetry forbids. Where it makes a site's atoms differ, the largest is given. Vzz runs from −6.03 to +5.70 at Cl. An NQR line leaves out the hyperfine field of that order, which would split it.", "The remaining notes are on the crystal's structure and ground state.", "The ground state's moments on plutonium are the spins alone, without the orbital moments that spin–orbit coupling brings. The real moments on plutonium, and their order, may be quite different, or they may vanish.", "The magnetic order is undecided, since the lowest states are too close to rank with confidence.", "An order of the f orbitals shifts atoms by up to 0.02 Å, which is averaged out in the structure that is given.", "The electrons with a U may settle in several states, and this is the lowest that a search found in this cell."]}, "run_times": {"this_property": ["r²SCAN+U single point with electric field gradients (9 atoms, 192 k-points, spin-polarised): 79 s on 16 vCPUs (Intel Xeon).", "r²SCAN+U single point (9 atoms, 192 k-points, spin-polarised): 46 s on 16 vCPUs (AMD EPYC).", "Together these used 33 vCPU-minutes."]}}